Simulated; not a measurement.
{"material": "amorphous SiO₂/largely crystalline HfO₂ with an oxide layer of 75% Pa and 25% V", "family": "dipole layers between amorphous silica and largely crystalline hafnia", "design": {"dopant": "V", "codopant": "Pa", "share": 75}, "added_cations_1e14_per_cm2": {"Pa": 5.44, "V": 1.81}, "method": "Learned potentials made this structure. NEP89 quenched the two films, and PET-MAD relaxed them, and then, with every mass set to 25 u, melted the middle of the stack at 5000 K, held it at 3200 K for 4.5 ps, cooled it to 1400 K in 9 ps and then to 100 K, and relaxed it. r²SCAN at 500 eV (PAW, Γ point, dipole correction) then relaxed it for up to 12 steps, towards 0.12 eV/Å. Atoms tagged 0 stayed where the potentials put them, and those tagged 2 moved as one body. The undoped stacks' and crystalline oxides' values were calculated beforehand in the DFT code, with the same PAW files. A threshold shift is the vacuum step of a blank, which is the same stack with a layer of HfO₂, less this stack's.", "check_against_measurements": "This method missed its check: for six elements, differences between mean shifts were 0.32 V off, where 0.25 was allowed and predicting no change gives 0.44. That supports a large change's direction, and not its size. The other quantities are unchecked. No measured shift was compared for Pa. No measured shift was compared for V.", "limits": "There is no silicon channel, gate metal or fixed charge, and the layer was put at the interface by hand. The potentials have no explicit long-range electrostatics. PET-MAD's energies favour large dipoles more than r²SCAN's do, so it probably exaggerates differences between layers. The slab's free faces can set its gap. The melt's height is fixed by an assumed volume for each oxide, which the added thickness mostly repeats.", "note": "This is one small glass. Its step scatters from glass to glass by 0.6 to 1.2 V, depending on the layer, so only the mean of many is a prediction. A state's shares are as the DFT code divides it among the atoms, and another division would give other shares.", "zero_of_the_shifts": "The blank only adds HfO₂ to HfO₂, which should shift nothing, yet its vacuum step lies 0.26 ± 0.05 V from that of the stack with no layer, for an unknown cause. So the zero of these shifts is unsure by about that much, and those from the blank were mostly more negative than the measured ones.", "threshold_shift_of_all_cells_V": {"mean": -0.267, "standard_error": 0.06, "cells": 127, "mean_from_the_stack_with_no_layer": -0.001}, "r2SCAN": {"vacuum_step_hafnia_less_silica_eV": -1.349, "slab_gap_eV": 3.101, "highest_filled_state_shares": {"O": 0.94, "Si": 0.0, "Hf": 0.04, "Pa": 0.02, "V": 0.0}, "lowest_empty_state_shares": {"O": 0.24, "Si": 0.0, "Hf": 0.05, "Pa": 0.02, "V": 0.7}, "threshold_shift_V": -0.328, "largest_force_left_eV_per_angstrom": 0.077, "dopants": {"Pa": {"effective_coordination_number": 5.25, "oxygen_bond_angstrom": 2.172, "share_of_its_oxygens_on_Si": 0.25, "share_of_its_oxygens_on_Hf": 0.5}, "V": {"effective_coordination_number": 3.62, "oxygen_bond_angstrom": 1.708, "share_of_its_oxygens_on_Si": 0.25, "share_of_its_oxygens_on_Hf": 0.38}}, "Si_O_Si_bridges": 43, "oxygens_on_one_Si": 10, "O_O_bonds": 0}, "structure_from_the_learned_potentials": {"cell_angstrom": [10.5, 10.5, 30.0], "elements": "O O O O Si O O Si Si Si O O Si O O O O Si Si O O O O O Si Si O Si O O O O O Si Si Si O Si Si Si Si O O O O O O Si O O O O O O O O O O Si Si Si O O Si O O Si O O O Si O O O Hf O O Hf O O O Hf O O Hf O Hf Hf O O O O Hf Hf Hf O O O Hf Hf O O O O O O O Hf Hf Hf Hf O O Hf Hf O O O O Hf O O Hf Hf O Hf O Hf O O O Hf O O O O O O Hf O O O O O O O Pa O O O O Pa O O O O O O Pa V O O V O O O O Pa Pa O Pa O", "tags": "0100101111100111011011101001101010000000011100100110101000010000011011102121121212222122211211122112222222111111122211111211211212121212222212111111111111111111111111111111", "positions_angstrom": [[6.782, 2.084, 7.625], [9.112, 8.541, 10.725], [2.41, 1.189, 8.423], [6.141, 0.869, 5.386], [8.089, 6.61, 14.408], [6.708, 7.78, 6.654], [4.775, 6.911, 12.3], [2.281, 3.245, 10.984], [0.258, 5.454, 9.92], [5.444, 7.258, 10.881], [6.836, 0.324, 14.799], [4.824, 8.987, 5.506], [7.979, 6.825, 7.072], [2.715, 3.345, 12.552], [4.734, 6.228, 9.838], [1.06, 6.644, 10.773], [10.348, 5.186, 8.307], [2.457, 0.516, 9.908], [8.451, 7.231, 10.012], [9.706, 1.882, 8.028], [1.746, 1.71, 10.763], [8.325, 10.209, 12.642], [9.242, 5.87, 10.4], [5.014, 4.557, 7.822], [5.284, 10.461, 11.027], [10.426, 5.354, 6.692], [1.465, 5.712, 6.24], [7.249, 0.724, 13.292], [2.015, 9.477, 9.54], [2.702, 5.34, 8.518], [1.013, 4.125, 10.477], [10.083, 3.88, 6.135], [7.851, 4.199, 18.697], [9.359, 0.531, 8.862], [7.016, 2.098, 6.012], [4.957, 0.007, 6.114], [5.346, 5.989, 5.564], [6.513, 0.741, 8.482], [1.21, 9.049, 8.146], [5.143, 7.518, 6.174], [9.977, 2.309, 6.481], [7.005, 6.96, 10.647], [7.598, 6.712, 19.021], [10.221, 9.739, 17.678], [9.336, 6.486, 6.196], [7.905, 10.429, 8.501], [3.745, 0.352, 10.861], [2.366, 6.455, 7.391], [0.948, 1.643, 6.146], [5.36, 8.877, 10.665], [6.077, 0.941, 9.997], [7.331, 5.355, 7.261], [6.071, 4.356, 17.018], [8.602, 1.874, 5.672], [3.663, 3.691, 10.14], [1.222, 7.476, 7.936], [6.362, 3.542, 5.612], [3.753, 7.246, 7.037], [2.174, 0.802, 6.826], [5.011, 6.252, 13.771], [5.979, 4.816, 6.542], [10.334, 9.829, 8.421], [5.356, 10.391, 7.711], [4.13, 4.898, 9.139], [1.809, 9.721, 6.798], [2.641, 4.053, 15.094], [3.634, 3.515, 13.91], [3.577, 0.885, 6.006], [9.435, 0.714, 10.462], [5.906, 1.765, 17.225], [9.418, 9.958, 11.498], [8.545, 7.534, 8.392], [7.562, 5.522, 22.788], [9.722, 4.061, 12.634], [2.311, 6.641, 23.085], [2.337, 4.18, 20.801], [9.833, 5.623, 17.074], [9.313, 1.39, 23.086], [9.351, 1.59, 20.935], [7.56, 8.048, 22.596], [5.712, 6.966, 17.121], [4.061, 4.057, 24.185], [4.052, 2.801, 22.602], [5.811, 8.014, 24.548], [2.31, 1.392, 23.086], [9.168, 9.314, 20.709], [5.813, 6.64, 23.08], [4.06, 9.306, 24.182], [2.314, 5.207, 24.614], [2.28, 1.685, 20.934], [2.258, 7.043, 20.877], [0.558, 8.047, 22.598], [7.448, 8.222, 20.368], [9.339, 0.269, 19.289], [4.03, 2.901, 20.398], [5.814, 5.206, 24.608], [0.559, 2.798, 22.603], [5.639, 9.402, 20.334], [5.149, 0.734, 15.635], [5.812, 1.39, 23.084], [9.312, 2.762, 24.556], [2.308, 8.014, 24.554], [5.811, 10.454, 24.611], [2.312, 10.456, 24.612], [4.06, 0.275, 22.792], [7.56, 2.798, 22.6], [5.897, 4.14, 20.358], [9.389, 5.571, 19.175], [7.617, 3.029, 20.503], [0.646, 2.962, 20.457], [4.157, 8.076, 20.509], [0.906, 10.003, 19.986], [0.71, 4.396, 18.859], [0.561, 9.303, 24.183], [7.562, 9.302, 24.181], [9.312, 10.453, 24.613], [4.167, 6.709, 19.028], [8.157, 2.831, 16.13], [5.823, 6.928, 20.974], [5.929, 0.438, 18.936], [9.322, 6.814, 20.939], [7.562, 0.273, 22.794], [2.415, 5.522, 19.258], [5.873, 5.475, 18.713], [9.31, 8.011, 24.551], [0.399, 8.178, 20.558], [3.171, 9.065, 19.005], [7.563, 4.056, 24.181], [5.871, 1.626, 20.835], [9.31, 5.205, 24.61], [3.961, 1.361, 19.003], [0.562, 4.054, 24.187], [9.377, 4.138, 20.673], [5.81, 2.765, 24.552], [0.675, 6.539, 14.897], [0.562, 0.271, 22.793], [0.563, 5.52, 22.794], [2.31, 2.765, 24.558], [9.313, 6.639, 23.081], [4.053, 8.05, 22.598], [2.242, 6.026, 17.21], [4.06, 5.524, 22.793], [5.036, 9.917, 17.296], [2.056, 8.795, 16.512], [7.599, 9.704, 18.853], [8.347, 5.008, 14.616], [0.964, 4.637, 16.156], [2.285, 8.464, 13.32], [0.356, 9.686, 12.155], [9.039, 7.119, 13.172], [0.152, 9.283, 14.778], [0.559, 7.528, 12.725], [4.03, 9.7, 14.912], [3.997, 6.839, 14.879], [7.87, 2.226, 13.324], [0.441, 1.732, 18.75], [7.713, 1.727, 18.889], [5.857, 0.426, 12.458], [4.032, 7.875, 16.759], [7.152, 3.069, 17.339], [8.504, 7.528, 15.684], [6.518, 6.715, 14.122], [9.012, 3.522, 13.935], [4.245, 2.098, 14.429], [3.906, 4.233, 18.82], [10.435, 3.177, 14.95], [2.248, 0.932, 16.278], [2.084, 0.29, 18.392], [2.031, 10.152, 14.593], [0.345, 7.127, 18.868], [10.401, 7.946, 16.511], [4.787, 4.638, 13.649]]}, "structure_after_r2SCAN": {"cell_angstrom": [10.5, 10.5, 30.0], "elements": "O O O O Si O O Si Si Si O O Si O O O O Si Si O O O O O Si Si O Si O O O O O Si Si Si O Si Si Si Si O O O O O O Si O O O O O O O O O O Si Si Si O O Si O O Si O O O Si O O O Hf O O Hf O O O Hf O O Hf O Hf Hf O O O O Hf Hf Hf O O O Hf Hf O O O O O O O Hf Hf Hf Hf O O Hf Hf O O O O Hf O O Hf Hf O Hf O Hf O O O Hf O O O O O O Hf O O O O O O O Pa O O O O Pa O O O O O O Pa V O O V O O O O Pa Pa O Pa O", "tags": "0100101111100111011011101001101010000000011100100110101000010000011011102121121212222122211211122112222222111111122211111211211212121212222212111111111111111111111111111111", "positions_angstrom": [[6.782, 2.084, 7.625], [9.235, 8.485, 10.737], [2.41, 1.189, 8.423], [6.141, 0.869, 5.386], [7.99, 6.455, 14.325], [6.708, 7.78, 6.654], [4.755, 6.86, 12.213], [2.256, 3.216, 10.932], [0.242, 5.408, 9.898], [5.445, 7.254, 10.821], [6.812, 0.158, 14.734], [4.824, 8.987, 5.506], [7.979, 6.825, 7.072], [2.648, 3.33, 12.502], [4.78, 6.222, 9.771], [1.071, 6.567, 10.74], [10.348, 5.186, 8.307], [2.45, 0.499, 9.895], [8.475, 7.229, 10.007], [9.706, 1.882, 8.028], [1.715, 1.683, 10.732], [8.366, 10.102, 12.62], [9.239, 5.855, 10.393], [5.014, 4.557, 7.822], [5.256, 10.407, 10.967], [10.426, 5.354, 6.692], [1.465, 5.712, 6.24], [7.232, 0.565, 13.234], [2.027, 9.464, 9.526], [2.702, 5.34, 8.518], [0.972, 4.064, 10.433], [10.083, 3.88, 6.135], [7.769, 3.95, 18.459], [9.359, 0.531, 8.862], [7.016, 2.098, 6.012], [4.957, 0.007, 6.114], [5.346, 5.989, 5.564], [6.513, 0.741, 8.482], [1.21, 9.049, 8.146], [5.143, 7.518, 6.174], [9.977, 2.309, 6.481], [7.027, 7.025, 10.657], [7.524, 6.457, 18.794], [10.115, 9.552, 17.406], [9.336, 6.486, 6.196], [7.905, 10.429, 8.501], [3.728, 0.353, 10.862], [2.366, 6.455, 7.391], [0.948, 1.643, 6.146], [5.283, 8.847, 10.531], [6.061, 0.931, 9.994], [7.331, 5.355, 7.261], [6.017, 4.113, 16.756], [8.602, 1.874, 5.672], [3.647, 3.681, 10.122], [1.222, 7.476, 7.936], [6.362, 3.542, 5.612], [3.753, 7.246, 7.037], [2.174, 0.802, 6.826], [4.955, 6.134, 13.651], [5.979, 4.816, 6.542], [10.334, 9.829, 8.421], [5.356, 10.391, 7.711], [4.13, 4.898, 9.139], [1.809, 9.721, 6.798], [2.667, 3.866, 15.037], [3.632, 3.392, 13.812], [3.577, 0.885, 6.006], [9.459, 0.684, 10.466], [5.814, 1.545, 17.026], [9.498, 9.928, 11.496], [8.545, 7.534, 8.392], [7.48, 5.24, 22.536], [9.482, 3.977, 12.38], [2.228, 6.359, 22.833], [2.271, 3.913, 20.564], [9.754, 5.391, 16.85], [9.23, 1.108, 22.834], [9.272, 1.336, 20.689], [7.478, 7.766, 22.344], [5.634, 6.72, 16.911], [3.978, 3.776, 23.933], [3.97, 2.519, 22.35], [5.728, 7.732, 24.296], [2.228, 1.11, 22.834], [9.072, 9.054, 20.483], [5.73, 6.358, 22.828], [3.977, 9.025, 23.931], [2.231, 4.925, 24.363], [2.19, 1.392, 20.638], [2.167, 6.775, 20.616], [0.475, 7.766, 22.347], [7.363, 7.96, 20.138], [9.26, 0.004, 19.042], [3.98, 2.665, 20.158], [5.731, 4.924, 24.356], [0.476, 2.516, 22.352], [5.566, 9.135, 20.093], [5.053, 0.532, 15.44], [5.729, 1.108, 22.833], [9.229, 2.48, 24.304], [2.226, 7.732, 24.302], [5.728, 10.172, 24.359], [2.229, 10.174, 24.36], [3.978, -0.007, 22.541], [7.478, 2.516, 22.349], [5.819, 3.863, 20.106], [9.299, 5.318, 18.932], [7.546, 2.765, 20.26], [0.563, 2.715, 20.22], [4.08, 7.824, 20.283], [0.762, 9.752, 19.698], [0.649, 4.177, 18.619], [0.478, 9.021, 23.932], [7.479, 9.02, 23.93], [9.229, 10.171, 24.361], [4.078, 6.49, 18.77], [8.121, 2.585, 15.92], [5.731, 6.654, 20.718], [5.868, 0.186, 18.711], [9.254, 6.549, 20.7], [7.479, -0.009, 22.542], [2.361, 5.273, 19.036], [5.803, 5.243, 18.438], [9.228, 7.729, 24.299], [0.302, 7.941, 20.33], [3.087, 8.873, 18.838], [7.48, 3.774, 23.929], [5.8, 1.353, 20.59], [9.227, 4.923, 24.358], [3.894, 1.144, 18.763], [0.479, 3.773, 23.936], [9.305, 3.881, 20.425], [5.727, 2.484, 24.301], [0.594, 6.217, 14.692], [0.479, -0.01, 22.541], [0.48, 5.238, 22.543], [2.227, 2.483, 24.306], [9.23, 6.357, 22.83], [3.97, 7.768, 22.347], [2.102, 5.897, 17.023], [3.978, 5.242, 22.542], [4.949, 9.682, 17.093], [1.984, 8.638, 16.323], [7.519, 9.441, 18.626], [8.204, 4.842, 14.489], [0.9, 4.421, 15.96], [2.201, 8.205, 13.227], [0.426, 9.671, 12.178], [8.916, 6.974, 13.081], [0.094, 8.867, 14.575], [0.425, 7.361, 12.665], [3.931, 9.516, 14.706], [3.906, 6.672, 14.745], [7.765, 2.09, 13.188], [0.38, 1.5, 18.525], [7.645, 1.473, 18.639], [5.854, 0.235, 12.414], [3.953, 7.665, 16.612], [7.088, 2.819, 17.108], [8.44, 7.336, 15.61], [6.43, 6.628, 14.055], [8.89, 3.408, 13.727], [4.245, 1.95, 14.24], [3.842, 4.006, 18.575], [10.37, 3.072, 14.65], [2.177, 0.725, 16.061], [2.038, 0.112, 18.215], [1.934, 9.932, 14.386], [0.172, 6.957, 18.61], [10.352, 7.696, 16.402], [4.776, 4.519, 13.518]]}, "run_times": ["melt and quench of 2 cells with the learned potential PET-MAD, 64 runs (172 atoms): 1,989 to 6,439 s each on 4 vCPUs (AMD EPYC, Intel Xeon).", "r²SCAN relaxation, 128 runs (172 atoms): 423 to 2,079 s each on 16 vCPUs (AMD EPYC, Intel Xeon).", "HSE06 single point, 4 runs (172 atoms): 623 to 1,666 s each on 16 vCPUs (AMD EPYC, Intel Xeon)."]}